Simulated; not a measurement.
{"formula": "Ba2CaF8", "space_group": "C2/m", "property": "Bader charges", "method": {"name": "r²SCAN, with Bader's analysis of the density", "program": "our DFT code", "known_error": "In our tests on over 100 crystals, our DFT code's and VASP's mean charges of an element differed by 0.01 e in the median, and by about 0.3 e at most, in perchlorates, where our DFT code's match a calculation with all the electrons."}, "notes": ["Sites are numbered by element in the order of the structure's list, and are given only where an element's atoms differ by 0.05 e or more.", "A Bader charge is not an oxidation state: in a salt it's usually smaller, and in an alloy it also counts how the atoms share the space.", "Our own script averages the atoms' charges, and gives any maximum of the density on a bond between two like atoms of a non-metal or metalloid to those atoms.", "Electrons between the atoms, as in an electride, count as an atom's unless the density has a maximum there.", "The remaining notes are on the crystal's structure and ground state.", "The crystal's structure is within 0.1 Å of space group Immm.", "r²SCAN can give a metal moments that are too large, or that the real one lacks, and can choose the wrong order."], "caution": "The crystal's structure or ground state is in some doubt; see the notes after the results.", "structure": {"cell": {"a": 18.562, "b": 4.295, "c": 4.681, "beta": 104.55}, "sites": [["Ba", "4i", 0.3303, 0, 0.3297], ["Ca", "2a", 0, 0, 0], ["F", "4i", 0.1083, 0, 0.3585], ["F", "4i", 0.1092, 0, 0.8649], ["F", "4i", 0.2633, 0, 0.7629], ["F", "4i", 0.4996, 0, 0.2341]], "relaxed_in": "r²SCAN", "starting_structure": "a calculated one from the Alexandria database"}, "values": {"mean_charges_e": {"Ba": 1.74, "Ca": 1.7, "F": -0.65}, "charges_of_unlike_sites_e": {"F1": -0.6, "F2": -0.6, "F3": -0.85, "F4": -0.55}, "mean_basin_volumes_Å3": {"Ba": 23.7, "Ca": 11.6, "F": 15.2}}, "ground_state": {"method": "r²SCAN", "program": "our DFT code", "energy_above_hull_meV_per_atom": 77, "magnetic_order": "ferromagnetic", "kind_of_order_is_decided_in_this_method": false}, "notes_on_the_results": {"notes": ["The remaining notes are on the crystal's structure and ground state.", "The magnetic order is undecided, since the lowest states are too close to rank with confidence.", "The crystal's carriers and moments are those of holes in its anions' p bands. A functional without exact exchange spreads such holes too far, and so can a hybrid on the same symmetric structure. A real crystal would probably trap them, on single anions or in bonds between two, and not be a magnetic metal."]}, "run_times": {"this_property": ["Our DFT code, r²SCAN single point with Bader charges (11 atoms, 512 k-points, spin-polarised): 50 s on 16 vCPUs (AMD EPYC)."]}}